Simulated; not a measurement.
{"formula": "V3Pd7", "space_group": "C2/m", "property": "magnetic ground state among collinear orders", "method": {"name": "r²SCAN", "program": "dft", "known_error": "On metals of V to Ni other than oxides and halides in our tests, it told rightly whether a magnet has a net moment or is an antiferromagnet in 82 of 96, made strong magnets' net moments 14% too large on average, and gave moments to 13 of 22 that have no magnetic order. Its competing phases and elements may have used any of our builds. Put on one zero, their energies agreed within 0.13 meV per atom in nine of ten, but about one magnetic run in fifty ended in another state."}, "notes": ["The moments are spins alone, and a site's is that within a sphere whose radius is about 0.4 of its atom's shortest bond.", "A label such as V1 counts that element's sites, in the structure's order.", "Plain r²SCAN's moments in the antiferromagnetic metals that we tested were about right where the measured ones are large, but 1 to 2 μB too high where those are about 2 μB or less. Plain r²SCAN also gives moments, small or large, to many metals that have no magnetic order."], "caution": "Some of these results are doubtful; see the notes after them.", "structure": {"cell": {"a": 14.006, "b": 3.888, "c": 5.48, "beta": 101.7}, "sites": [["V", "2a", 0, 0, 0], ["V", "4i", 0.1989, 0, 0.6074], ["Pd", "2c", 0, 0, 0.5], ["Pd", "4i", 0.2011, 0, 0.1103], ["Pd", "4i", 0.3957, 0, 0.6892], ["Pd", "4i", 0.4027, 0, 0.1948]], "relaxed_in": "r²SCAN", "starting_structure": "a calculated one from the Alexandria database"}, "values": {"magnetic_order": "antiferromagnetic", "kind_of_order_is_decided_in_this_method": true, "net_moment_μB_per_formula_unit": 0.0, "site_moments_μB": {"V1": [1.98, -1.98], "V2": [1.84, -1.84], "Pd2": [0.03, -0.03], "Pd4": [0.04, -0.04]}, "list_of_orders": [{"order": "the ground state's order (spins opposed in half of the V2–V2 pairs at 2.83 Å, all of the V1–V2 pairs at 3.83 Å and all at 3.86 Å)", "energy_meV_per_magnetic_atom": -63}, {"order": "spins opposed in half of the V2–V2 pairs at 2.83 Å, none of the V1–V2 pairs at 3.83 Å and all at 3.86 Å", "energy_meV_per_magnetic_atom": -19.9}, {"order": "spins opposed in none of the V2–V2 pairs at 2.83 Å, all of the V1–V2 pairs at 3.83 Å and none at 3.86 Å", "energy_meV_per_magnetic_atom": -17.4}, {"order": "parallel spins", "energy_meV_per_magnetic_atom": 0}, {"order": "spins opposed in all of the V2–V2 pairs at 2.83 Å, none of the V1–V2 pairs at 3.83 Å and none at 3.86 Å", "energy_meV_per_magnetic_atom": 2.5}]}, "ground_state": {"method": "r²SCAN", "program": "dft", "energy_above_hull_meV_per_atom": 23}, "notes_on_the_results": {"notes": ["By their coarse meshes of k-points, the list's energies can be several meV off.", "Spins are opposed in half of the V2–V2 pairs at 2.81 Å and in all of the V1–V2 pairs at 3.85 Å.", "This is the lowest state found from 14 collinear starts. The list's distances and energies, per V, are from rougher runs with fewer k-points, on the structure relaxed from parallel spins. With the two compared states relaxed and with the full k-points, this state lies 65 meV per V below parallel spins. The list leaves out further states, from −15.3 up."]}}